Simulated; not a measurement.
{"formula": "LaNi2Sn", "space_group": "Pnma", "property": "optical response and colour of a metal", "method": {"name": "r²SCAN", "program": "dft", "known_error": "In our tests on 21 metals, its reflectance near 633 nm missed the measured one by 4 percentage points in the median, but by 19 to 28 in copper, TiN and AuAl₂, and in an earlier test by 38 in VN."}, "notes": ["The spectrum is that of independent particles, without local fields or spin–orbit coupling. The free electrons' damping isn't calculated, but taken as 0.1 eV. The transitions between bands are smeared by 0.1 eV, and their lifetimes, which would smooth peaks and dips, are left out.", "A reflectance is a flat surface's at normal incidence, and the colour is that of its mirror reflection in daylight. They and ε are means over polarisations. The film is free-standing and has that mean ε, and the sunlight is AM1.5G. The sphere is far smaller than the wavelength, and a value for a range is a mean over photon energy.", "r²SCAN misplaces the f levels of La, so the transitions from or to them are unreliable.", "The lowest plasmon is taken as the first energy at which ε₁ rises through zero with an ε₂ under 2, or under 5 if that zero is sharp. The strongest peak of energy loss can lie far higher. Over 8 eV ε₁ often grazes zero, so the plasmon can be many eV wide, and another zero could have counted. Its energy hasn't been tested against measurement."], "structure": {"cell": {"a": 7.463, "b": 6.547, "c": 6.43}, "sites": [["La", "4c", 0.0122, 0.25, 0.1818], ["Ni", "8d", 0.157, 0.0624, 0.5653], ["Sn", "4c", 0.3538, 0.25, 0.8283]], "relaxed_in": "r²SCAN", "starting_structure": "a calculated one from the Alexandria database"}, "values": {"unscreened_plasma_energy_of_free_electrons_eV": 2.11, "least_unscreened_plasma_energy_over_polarisations_eV": 1.64, "polarisation_of_plasmon_and_onset": "along b", "lowest_plasmon_eV": 12.91, "interband_onset_eV": null, "reflectance_percent": {"450 nm": 48, "550 nm": 53, "633 nm": 56, "650 nm": 56}, "permittivity_at_633_nm": {"ε1": -0.23, "ε2": 23}, "interband_ε2": {"0.5 eV": 38, "0.75 eV": 38, "1 eV": 36, "1.25 eV": 35, "1.5 eV": 28, "2 eV": 22, "3 eV": 13, "5 eV": 8.7}, "plasmonic_quality_−ε1/ε2_at_633_nm": 0.01, "colour_CIELAB": {"L*": 78, "a*": 1, "b*": 5, "C*": 5}, "sunlight_absorbed_by_an_opaque_piece_percent": 45, "daylight_through_a_10_nm_film_percent": 24, "width_of_hyperbolic_range_eV": 0.0, "absorption_of_a_small_sphere_in_water_um2_per_um3": {"400 to 700 nm": 16, "700 to 1350 nm": 4.3}, "mean_interband_ε2_from_800_to_2500_nm": 35}, "ground_state": {"method": "r²SCAN", "program": "dft", "energy_above_hull_meV_per_atom": 37, "magnetic_order": "none"}, "notes_on_the_results": {"notes": ["The free electrons' plasma energy is 2.11 eV (1.8 along a, 2.7 along b and 1.6 along c). The plasmon is given for light polarised along b, where the crystal conducts best. That polarisation's ε₁ first rises through zero at 0.41 eV, but with an ε₂ of 39 that is too damped to count as a plasmon. The lowest zero that is sharp, or has little loss, is the plasmon at 12.91 eV.", "For light polarised along b, the ε₂ of the transitions between bands is already over 1 at 0.3 eV, the lowest energy that is looked at, so no onset is given. A clear window, in which it stays under 1 just above the plasmon, is looked for only where the plasmon lies under 5 eV.", "At 633 nm, by axis, ε is 0.30 + 24i along a, −2.7 + 19i along b and 1.7 + 24i along c.", "The absorption of a small sphere of it in water has no strong, clear peak between 0.5 and 5 eV, but rises to 60 μm² per μm³ by 5 eV. The sphere's plasmon needs ε₁ near −3.5 and a small ε₂.", "From 2.72 eV to 3.96 eV, ε₁ is negative for one polarisation and positive for another, and that is the widest of several such stretches. But to count as hyperbolic it has to be larger in size than ε₂ in both, and no such range is 0.05 eV wide. Within that stretch it comes nearest at 3.48 eV, where ε is −0.93 + 9.7i along a, 0.97 + 9.6i along b and 0.14 + 12i along c.", "The remaining notes are on the crystal's structure and ground state.", "Another structure of this formula, one from Alexandria in space group Pmma, lies 16 meV per atom below the crystal."]}, "run_times": {"this_property": ["r²SCAN single point with independent-particle optics (16 atoms, 200 k-points, 100-point k-mesh for the optics, 303 bands, k·p interpolation between the k-points): 2.3 min on 16 vCPUs (Intel Xeon)."]}}